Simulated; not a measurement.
{"formula": "HgBeS2", "space_group": "Cm", "property": "band gap", "method": {"name": "HSE06, without phonons or spin–orbit coupling, but for the values that name the coupling", "program": "dft", "known_error": "In our tests on 150 semiconductors to which it gave 1 to 4 eV, HSE06 missed the measured gap by 0.3 eV on average, and was up to about 1 eV too narrow in ionic ones."}, "notes": ["The change that spin–orbit coupling makes to the gap is from HSE06 made self-consistent with it."], "values": {"band_gap_eV": 2.07, "gap_type": "direct", "valence_top_at": "Γ", "conduction_bottom_at": "Γ", "least_direct_gap_eV": 2.07, "band_gap_with_spin_orbit_eV": 2.07, "least_direct_gap_with_spin_orbit_eV": 2.07}, "structure": {"cell": {"a": 12.43, "b": 3.705, "c": 6.781, "beta": 98.11}, "sites": [["Hg", "2a", 0, 0, 0], ["Hg", "2a", 0.2387, 0, 0.713], ["Be", "2a", 0.4894, 0, 0.4629], ["Be", "2a", 0.7501, 0, 0.2336], ["S", "2a", 0.2088, 0, 0.075], ["S", "2a", 0.4451, 0, 0.7473], ["S", "2a", 0.66, 0, 0.4761], ["S", "2a", 0.9224, 0, 0.3217]], "relaxed_in": "r²SCAN", "starting_structure": "a calculated one from the Alexandria database"}, "ground_state": {"method": "r²SCAN", "program": "dft", "energy_above_hull_meV_per_atom": 78, "band_gap_eV": 1.49, "band_gap_with_spin_orbit_eV": 1.48, "magnetic_order": "none"}, "run_times": {"this_property": ["HSE06 single point with band energies (8 atoms, 96 k-points, bands at 2 k-points): 25 s on 16 vCPUs (AMD EPYC).", "HSE06 single point (8 atoms, 30 k-points): 9 s on 16 vCPUs (AMD EPYC).", "HSE06+SOC single point (8 atoms, 30 k-points): 40 s on 16 vCPUs (AMD EPYC).", "Together these used 20 vCPU-minutes."]}}